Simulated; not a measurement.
{"formula": "Dy2O3", "space_group": "Ia-3", "property": "a dopant's or impurity's charge states, levels and formation energy", "of": {"defect": "Re on Dy's site", "site": ["Dy", "8a", 0, 0, 0]}, "series": ["Guests on Dy's site in Dy2O3 (Ia-3)", "Re on Dy's site in different crystals"], "results": {"r²SCAN": {"method": {"name": "r²SCAN supercell at one k-point, searched from several starting structures in PBEsol, corrected for its size, and set against HSE06's band edges, with the energies of the states that are stable or nearly so from a larger supercell of 160 atoms", "program": "VASP 6.6.1 for the supercells and the alignment of the band edges, and our DFT code for the host's permittivities, gap in HSE06 and competing phases, with our own scripts for the search, the relaxations and the size correction", "known_error": "As it's run here, against 33 measured levels of 4d and 5d metals on a site (21 in Si or Ge), this method was 0.18 eV off on average, or 14% of the gap (35% at worst), and mostly too high, where guessing mid-gap is 26% off. Any that it didn't find in the gap (5) count as at its edge. That passed our mark. The tests of the method as it's run here weren't blind: the calculation, and our rules for which values count, were refined after results on those cases had been seen, though nothing was fitted to them. Formation energies were checked only for 8 interstitial 3d metals in Si, and were 0.43 eV (16%) from measured ones on average, and mostly too low.", "formation_energies": "They are VASP's, all lowered by 0.43 eV, which is our DFT code's difference from it on single points at a charge of +1, each with its own elements. That is because VASP's PAW files here are lighter. For these runs in our DFT code, VASP's structures were stretched evenly by 0.67% in length, to its own lattice for this crystal. At a charge of +4 the shifted energy still lies about 0.47 eV above our DFT code's. The codes' difference can change with the guest's valence and bonds, so at another charge most of that shift may not apply."}, "values": {"host_band_gap_in_HSE06_eV": 5.45, "stable_charges": [4, 3, 2, 1, 0, -1], "transition_levels": [{"charges": "+4/+3", "above_valence_band_eV": 1.2, "below_conduction_band_eV": 4.25}, {"charges": "+3/+2", "above_valence_band_eV": 1.85, "below_conduction_band_eV": 3.6}, {"charges": "+2/+1", "above_valence_band_eV": 2.34, "below_conduction_band_eV": 3.11}, {"charges": "+1/0", "above_valence_band_eV": 4.4, "below_conduction_band_eV": 1.05}, {"charges": "0/-1", "above_valence_band_eV": 5.29, "below_conduction_band_eV": 0.16}], "formation_energy_with_fermi_level_at_valence_band_top_eV": {"+4": -7.04, "+3": -5.84, "+2": -4.0, "+1": -1.66, "0": 2.75, "-1": 8.04, "-2": 13.51}, "formation_energy_with_fermi_level_in_mid_gap_eV": 1.07, "growth_for_these_energies": {"favours_the_defect": "most", "chemical_potentials_from_elements_at_0_K_eV": {"Re": 0.0, "Dy": -5.42}, "in_equilibrium_with": ["elemental Re", "solid Dy₅Re₂O₁₂ from the Materials Project"]}, "unpaired_electrons_outside_4f_shells": {"+4": 0, "+3": 1, "+2": 2, "+1": 3, "0": 2, "-1": 1}, "capture_of_a_carrier": {"charge_before": 2, "captures": "electron", "zero_phonon_line_eV": 3.11, "relaxation_energy_eV": 0.92, "mean_phonon_energy_meV": 75, "huang_rhys_factor": 12.2, "classical_barrier_to_nonradiative_capture_eV": 1.31, "emission_peak_if_radiative_eV": 2.19, "emission_width_at_300_K_eV": 0.65}}, "bader_charges": {"method": "Bader's partition of r²SCAN's density in our DFT code, on VASP's structures and spins, in units of e. They are usually much smaller than formal charges. For these runs in our DFT code, VASP's structures were stretched evenly by 0.67% in length, to its own lattice for this crystal.", "by_the_cell's_charge": {"+4": {"guest": 3.09, "atom_that_it_replaces": 2.17, "nearest_neighbours": [{"element": "O", "count": 6, "mean_charge": -1.19, "in_the_perfect_crystal": -1.44}]}, "+3": {"guest": 2.82, "atom_that_it_replaces": 2.17, "nearest_neighbours": [{"element": "O", "count": 6, "mean_charge": -1.25, "in_the_perfect_crystal": -1.44}]}, "+2": {"guest": 2.54, "atom_that_it_replaces": 2.17, "nearest_neighbours": [{"element": "O", "count": 6, "mean_charge": -1.3, "in_the_perfect_crystal": -1.44}]}, "+1": {"guest": 2.2, "atom_that_it_replaces": 2.17, "nearest_neighbours": [{"element": "O", "count": 6, "mean_charge": -1.35, "in_the_perfect_crystal": -1.44}]}, "0": {"guest": 1.74, "atom_that_it_replaces": 2.17, "nearest_neighbours": [{"element": "O", "count": 6, "mean_charge": -1.37, "in_the_perfect_crystal": -1.44}]}, "−1": {"guest": 1.26, "atom_that_it_replaces": 2.17, "nearest_neighbours": [{"element": "O", "count": 6, "mean_charge": -1.38, "in_the_perfect_crystal": -1.44}]}}}, "second_code": {"method": "Our DFT code repeated the stable states in r²SCAN as single points on VASP's structures and spins, with its own PAW files and its own energies of the elements. It then searched each for a lower electronic state, with the spin free and the atoms held. The structures, the band edges, any change in a larger supercell and any hydrogen-like estimate are taken from the first calculation, so those aren't checked. For these runs in our DFT code, VASP's structures were stretched evenly by 0.67% in length, to its own lattice for this crystal.", "levels_above_valence_band": {"(+4/+3)": {"VASP_eV": 1.2, "dft_eV": 1.39, "difference_as_percent_of_the_gap": 3.5}, "(+3/+2)": {"VASP_eV": 1.85, "dft_eV": 1.99, "difference_as_percent_of_the_gap": 2.6}, "(+2/+1)": {"VASP_eV": 2.34, "dft_eV": 2.47, "difference_as_percent_of_the_gap": 2.4}, "(+1/0)": {"VASP_eV": 4.4, "dft_eV": 4.51, "difference_as_percent_of_the_gap": 1.9}, "(0/−1)": {"VASP_eV": 5.29, "dft_eV": 5.39, "difference_as_percent_of_the_gap": 1.7}}, "formation_energy_from_the_elements_in_mid_gap": {"dft_eV": 6.49, "difference_as_percent": -6.3}, "search_by_charge": {"+4": "It found no state more than 0.05 eV lower.", "+3": "It found no state more than 0.05 eV lower.", "+2": "It found no state more than 0.05 eV lower.", "+1": "It found no state more than 0.05 eV lower.", "0": "It found no state more than 0.05 eV lower.", "−1": "It found no state more than 0.05 eV lower."}}, "g0w0": {"method": "Our DFT code ran G₀W₀ from r²SCAN, without spin–orbit coupling, on the host's own cell, with a k-mesh of 2×2×2, and on the defect's closed shells, with the supercell's 80 sites and one k-point. A closed shell's quasiparticle gives the level with the atoms held, and our own code corrects that for the cell's size, taking its charge as a point. VASP's energy of the relaxation that follows is added where an electron leaves, and subtracted where one arrives. A level that takes several electrons at once is the mean of its steps. These levels weren't converged in the cell's size or checked against measurements, and a d or f level can depend strongly on the functional from which G₀W₀ starts.", "host's_gap_eV": 5.9, "levels": {"(+4/+3)": {"r²SCAN's_level_as_percent_of_HSE06's_gap": 22, "G₀W₀'s_level_above_its_valence_band_eV": 1.21, "as_percent_of_its_gap": 21, "steps": [{"from_charge": 4, "to_charge": 3, "G₀W₀'s_level_with_the_atoms_held_eV": 2.14, "r²SCAN's_relaxation_energy_eV": 0.82, "change_in_a_larger_supercell_eV": -0.11}]}}}}, "HSE06": {"method": {"name": "HSE06 supercell at one k-point, with the atoms relaxed from where r²SCAN left them after a search in PBEsol, and corrected for its size, with r²SCAN's changes of energy in a larger supercell of 160 atoms", "program": "Our DFT code, after the semilocal runs in VASP 6.6.1, with our own scripts for the search, the relaxations and the size correction", "known_error": "As it's run here, against 33 measured levels of 4d and 5d metals on a site (21 in Si or Ge), this method was 0.12 eV off on average, or 10% of the gap (32% at worst), and mostly too high, where guessing mid-gap is 26% off. Any that it didn't find in the gap (6) count as at its edge. That passed our mark. The tests of the method as it's run here weren't blind: the calculation, and our rules for which values count, were refined after results on those cases had been seen, though nothing was fitted to them."}, "values": {"host_band_gap_eV": 5.46, "stable_charges": [4, 3, 2, 1, 0], "transition_levels": [{"charges": "+4/+3", "above_valence_band_eV": 1.0, "below_conduction_band_eV": 4.46}, {"charges": "+3/+2", "above_valence_band_eV": 1.76, "below_conduction_band_eV": 3.7}, {"charges": "+2/+1", "above_valence_band_eV": 2.35, "below_conduction_band_eV": 3.11}, {"charges": "+1/0", "above_valence_band_eV": 4.57, "below_conduction_band_eV": 0.89}], "capture_of_a_carrier": {"charge_before": 2, "captures": "electron", "zero_phonon_line_eV": 3.11, "relaxation_energy_eV": 0.98, "mean_phonon_energy_meV": 78, "huang_rhys_factor": 12.7, "classical_barrier_to_nonradiative_capture_eV": 1.15, "emission_peak_if_radiative_eV": 2.12, "emission_width_at_300_K_eV": 0.68}}}, "DD-RSH-CAM": {"method": {"name": "DD-RSH-CAM supercell at one k-point, with the atoms relaxed from where r²SCAN left them after a search in PBEsol, and corrected for its size, with r²SCAN's changes of energy in a larger supercell of 160 atoms", "program": "Our DFT code, after the semilocal runs in VASP 6.6.1, with our own scripts for the search, the relaxations and the size correction", "known_error": "As it's run here, against 31 measured levels of 4d and 5d metals on a site (21 in Si or Ge), this method was 0.17 eV off on average, or 13% of the gap (32% at worst), and mostly too high, where guessing mid-gap is 25% off. Any that it didn't find in the gap (6) count as at its edge. That passed our mark. It gave no value for 2 more. The tests of the method as it's run here weren't blind: the calculation, and our rules for which values count, were refined after results on those cases had been seen, though nothing was fitted to them."}, "values": {"host_band_gap_eV": 6.73, "stable_charges": [4, 3, 2, 1, 0, -1], "transition_levels": [{"charges": "+4/+3", "above_valence_band_eV": 1.57, "below_conduction_band_eV": 5.16}, {"charges": "+3/+2", "above_valence_band_eV": 2.38, "below_conduction_band_eV": 4.35}, {"charges": "+2/+1", "above_valence_band_eV": 2.97, "below_conduction_band_eV": 3.76}, {"charges": "+1/0", "above_valence_band_eV": 5.6, "below_conduction_band_eV": 1.13}, {"charges": "0/-1", "above_valence_band_eV": 6.57, "below_conduction_band_eV": 0.16}], "capture_of_a_carrier": {"charge_before": 2, "captures": "electron", "zero_phonon_line_eV": 3.76, "relaxation_energy_eV": 1.1, "mean_phonon_energy_meV": 82, "huang_rhys_factor": 13.4, "classical_barrier_to_nonradiative_capture_eV": 1.62, "emission_peak_if_radiative_eV": 2.66, "emission_width_at_300_K_eV": 0.74}}}}, "formation_energy_from_the_elements_in_mid_gap": {"about": "The guest comes from its element at 0 K, and any atom that it replaces returns to its own, so no compound limits their chemical potentials. The Fermi level is in the middle of HSE06's gap, and each method has its own lowest charge there. The elements have r²SCAN's structures and magnetic orders in each method, but for weak moments and moves worth under 0.05 eV, and any change that r²SCAN found in a larger supercell is added in each. Unless it's noted otherwise, the r²SCAN and rev-vdW-DF2 values are VASP's, shifted by our DFT code's difference from it on single points in r²SCAN. The HSE06 value comes from the same code and supercells as its levels, with no dispersion forces. The rev-vdW-DF2 value comes from single points in VASP on r²SCAN's structures and spins, at each charge within 0.5 eV of the lowest in r²SCAN. HSE06's and rev-vdW-DF2's formation energies haven't been checked against measurements. The shift of VASP's values is 0.43 eV downwards. The 4f electrons of Dy are held in the core, in the metal too, which may move all these values alike by some tenths of an eV.", "r²SCAN": {"program": "VASP, shifted towards our DFT code", "charge": 1, "energy_eV": 6.49}, "HSE06": {"no_value": "It isn't settled in this method."}, "rev-vdW-DF2": {"program": "VASP, shifted towards our DFT code", "charge": 1, "energy_eV": 6.67}, "agreement": {"on_the_sign": "they agree", "spread_eV": 0.18, "spread_as_percent_of_the_mean_size": 3}}, "explaining_quantities": {"about": "These are for the first supercell, and the charges that came out stable, except those whose energy is only an estimate. Each functional relaxes from the last one's structure, and stops once it's predicted to gain under 8 meV more (16 in r²SCAN, after its first step), so distances may be a few hundredths of an Å off its own minimum, or still the last one's. One k-point can split bonds that should be equal, by as much as 6% for a soft centre in a narrow gap, and so a splitting of that size doesn't show a real distortion. A guest's move off its site may be false too. Orbitals are Kohn–Sham ones at the supercell's one k-point, which misses the band edges, and count from that functional's own valence-band top with no correction for the cell's charge, so they aren't transition levels. The nearest atoms needn't all be bonded.", "host_band_edges_on_r²SCAN's_structure_with_the_mean_potentials_aligned": {"r²SCAN": {"valence_band_top_eV": 0.0, "conduction_band_bottom_eV": 4.52}, "HSE06": {"valence_band_top_eV": -0.75, "conduction_band_bottom_eV": 4.7}}, "host_static_permittivity_in_r²SCAN_principal_values": [12.7, 12.7, 12.7], "r²SCAN": {"moments_and_shares": "within VASP's atomic spheres", "nearest_atoms_of_the_replaced_atom_Å": {"O": [2.28, 2.28, 2.28, 2.28, 2.28, 2.28]}, "by_charge": {"+4": {"nearest_atoms_Å": {"O": [1.9, 1.9, 1.9, 1.91, 1.91, 1.91]}, "guest_off_its_site_Å": 0.0, "largest_move_of_a_host_atom_Å": 0.43, "the_cell's_moment_μB": 0, "highest_filled_orbital": {"eV": -0.13, "percent_on_the_guest": 0}, "lowest_empty_orbital": {"eV": 1.53, "percent_on_the_guest": 61}}, "+3": {"no_atom_moved_in_this_functional": true, "nearest_atoms_Å": {"O": [1.96, 1.96, 1.96, 1.96, 1.96, 1.97]}, "guest_off_its_site_Å": 0.0, "largest_move_of_a_host_atom_Å": 0.35, "the_cell's_moment_μB": 1, "moment_on_the_guest_μB": 0.79, "highest_filled_orbital": {"eV": 1.15, "percent_on_the_guest": 59}, "lowest_empty_orbital": {"eV": 1.8, "percent_on_the_guest": 64}}, "+2": {"nearest_atoms_Å": {"O": [2.0, 2.0, 2.03, 2.03, 2.03, 2.03]}, "guest_off_its_site_Å": 0.0, "largest_move_of_a_host_atom_Å": 0.31, "the_cell's_moment_μB": 2, "moment_on_the_guest_μB": 1.64, "highest_filled_orbital": {"eV": 1.65, "percent_on_the_guest": 64}, "lowest_empty_orbital": {"eV": 2.09, "percent_on_the_guest": 67}}, "+1": {"no_atom_moved_in_this_functional": true, "nearest_atoms_Å": {"O": [2.09, 2.09, 2.09, 2.09, 2.09, 2.09]}, "guest_off_its_site_Å": 0.0, "largest_move_of_a_host_atom_Å": 0.21, "the_cell's_moment_μB": 3, "moment_on_the_guest_μB": 2.51, "highest_filled_orbital": {"eV": 1.83, "percent_on_the_guest": 67}, "lowest_empty_orbital": {"eV": 4.06, "percent_on_the_guest": 75}}, "0": {"no_atom_moved_in_this_functional": true, "nearest_atoms_Å": {"O": [2.16, 2.16, 2.16, 2.16, 2.16, 2.16]}, "guest_off_its_site_Å": 0.0, "largest_move_of_a_host_atom_Å": 0.13, "the_cell's_moment_μB": 2, "moment_on_the_guest_μB": 1.79, "highest_filled_orbital": {"eV": 3.63, "percent_on_the_guest": 77}, "lowest_empty_orbital": {"eV": 4.75, "percent_on_the_guest": 76}}, "-1": {"nearest_atoms_Å": {"O": [2.22, 2.23, 2.25, 2.25, 2.27, 2.3]}, "guest_off_its_site_Å": 0.15, "largest_move_of_a_host_atom_Å": 0.1, "the_cell's_moment_μB": 1, "moment_on_the_guest_μB": 0.94, "highest_filled_orbital": {"eV": 4.06, "percent_on_the_guest": 81}, "lowest_empty_orbital": {"eV": 4.78, "percent_on_the_guest": 76}}}}, "HSE06": {"moments_and_shares": "Hirshfeld's and Voronoi's, in our DFT code", "nearest_atoms_of_the_replaced_atom_Å": {"O": [2.28, 2.28, 2.28, 2.28, 2.28, 2.28]}, "by_charge": {"+4": {"nearest_atoms_Å": {"O": [1.88, 1.88, 1.88, 1.88, 1.88, 1.88]}, "guest_off_its_site_Å": 0.0, "largest_move_of_a_host_atom_Å": 0.45, "the_cell's_moment_μB": 0, "highest_filled_orbital": {"eV": -0.14, "percent_on_the_guest": 0}, "lowest_empty_orbital": {"eV": 2.65, "percent_on_the_guest": 52}}, "+3": {"nearest_atoms_Å": {"O": [1.93, 1.93, 1.93, 1.93, 1.93, 1.93]}, "guest_off_its_site_Å": 0.0, "largest_move_of_a_host_atom_Å": 0.38, "the_cell's_moment_μB": 1, "moment_on_the_guest_μB": 0.72, "highest_filled_orbital": {"eV": 1.27, "percent_on_the_guest": 49}, "lowest_empty_orbital": {"eV": 3.15, "percent_on_the_guest": 55}}, "+2": {"nearest_atoms_Å": {"O": [1.97, 1.97, 1.98, 1.98, 2.04, 2.04]}, "guest_off_its_site_Å": 0.0, "largest_move_of_a_host_atom_Å": 0.34, "the_cell's_moment_μB": 2, "moment_on_the_guest_μB": 1.51, "highest_filled_orbital": {"eV": 1.63, "percent_on_the_guest": 53}, "lowest_empty_orbital": {"eV": 3.45, "percent_on_the_guest": 58}}, "+1": {"nearest_atoms_Å": {"O": [2.06, 2.06, 2.06, 2.06, 2.07, 2.07]}, "guest_off_its_site_Å": 0.0, "largest_move_of_a_host_atom_Å": 0.23, "the_cell's_moment_μB": 3, "moment_on_the_guest_μB": 2.34, "highest_filled_orbital": {"eV": 1.99, "percent_on_the_guest": 57}, "lowest_empty_orbital": {"eV": 5.48, "percent_on_the_guest": 50}}, "0": {"nearest_atoms_Å": {"O": [2.15, 2.15, 2.15, 2.15, 2.15, 2.15]}, "guest_off_its_site_Å": 0.0, "largest_move_of_a_host_atom_Å": 0.14, "the_cell's_moment_μB": 2, "moment_on_the_guest_μB": 1.66, "highest_filled_orbital": {"eV": 3.93, "percent_on_the_guest": 66}, "lowest_empty_orbital": {"eV": 5.75, "percent_on_the_guest": 1}}}}, "DD-RSH-CAM": {"moments_and_shares": "Hirshfeld's and Voronoi's, in our DFT code", "nearest_atoms_of_the_replaced_atom_Å": {"O": [2.28, 2.28, 2.28, 2.28, 2.28, 2.28]}, "by_charge": {"+4": {"nearest_atoms_Å": {"O": [1.86, 1.86, 1.86, 1.86, 1.86, 1.86]}, "guest_off_its_site_Å": 0.0, "largest_move_of_a_host_atom_Å": 0.47, "the_cell's_moment_μB": 0, "highest_filled_orbital": {"eV": -0.14, "percent_on_the_guest": 0}, "lowest_empty_orbital": {"eV": 4.06, "percent_on_the_guest": 53}}, "+3": {"nearest_atoms_Å": {"O": [1.92, 1.92, 1.92, 1.92, 1.92, 1.92]}, "guest_off_its_site_Å": 0.0, "largest_move_of_a_host_atom_Å": 0.39, "the_cell's_moment_μB": 1, "moment_on_the_guest_μB": 0.74, "highest_filled_orbital": {"eV": 1.09, "percent_on_the_guest": 47}, "lowest_empty_orbital": {"eV": 4.54, "percent_on_the_guest": 56}}, "+2": {"nearest_atoms_Å": {"O": [1.96, 1.96, 1.96, 1.96, 2.04, 2.04]}, "guest_off_its_site_Å": 0.0, "largest_move_of_a_host_atom_Å": 0.36, "the_cell's_moment_μB": 2, "moment_on_the_guest_μB": 1.56, "highest_filled_orbital": {"eV": 1.44, "percent_on_the_guest": 51}, "lowest_empty_orbital": {"eV": 4.89, "percent_on_the_guest": 59}}, "+1": {"nearest_atoms_Å": {"O": [2.06, 2.06, 2.06, 2.06, 2.06, 2.06]}, "guest_off_its_site_Å": 0.0, "largest_move_of_a_host_atom_Å": 0.24, "the_cell's_moment_μB": 3, "moment_on_the_guest_μB": 2.41, "highest_filled_orbital": {"eV": 1.8, "percent_on_the_guest": 56}, "lowest_empty_orbital": {"eV": 6.97, "percent_on_the_guest": 13}}, "0": {"nearest_atoms_Å": {"O": [2.14, 2.14, 2.14, 2.14, 2.14, 2.14]}, "guest_off_its_site_Å": 0.0, "largest_move_of_a_host_atom_Å": 0.14, "the_cell's_moment_μB": 2, "moment_on_the_guest_μB": 1.7, "highest_filled_orbital": {"eV": 4.22, "percent_on_the_guest": 68}, "lowest_empty_orbital": {"eV": 7.07, "percent_on_the_guest": 1}}, "-1": {"nearest_atoms_Å": {"O": [2.21, 2.22, 2.22, 2.23, 2.27, 2.27]}, "guest_off_its_site_Å": 0.08, "largest_move_of_a_host_atom_Å": 0.1, "the_cell's_moment_μB": 1, "moment_on_the_guest_μB": 0.92, "highest_filled_orbital": {"eV": 4.72, "percent_on_the_guest": 71}, "lowest_empty_orbital": {"eV": 7.13, "percent_on_the_guest": 1}}}}}, "structure": {"host": {"relaxed_in": "r²SCAN", "relaxed_by": "VASP 6.6.1", "cell": {"a": 10.599}, "sites": [["Dy", "8a", 0, 0, 0], ["Dy", "24d", 0.2823, 0, 0.25], ["O", "48e", 0.0986, 0.1412, 0.6295]], "starting_structure": "a calculated one from the Materials Project"}, "defect_in_r²SCAN": {"supercell_vectors_Å": [[0.0, 0.0, -10.599], [0.0, 10.599, 0.0], [10.599, 0.0, 0.0]], "the_16_nearest_atoms_from_the_guest_by_charge_Å": {"+4": [["O", -1.21, 0.72, -1.28], ["O", 1.28, 1.21, -0.71], ["O", -1.28, -1.21, 0.72], ["O", 0.72, -1.28, -1.21], ["O", -0.72, 1.29, 1.21], ["O", 1.21, -0.71, 1.29], ["Dy", 0.01, -2.7, 2.32], ["Dy", -2.32, -0.02, 2.7], ["Dy", 2.32, 0.02, -2.7], ["Dy", 2.7, -2.32, -0.02], ["Dy", -2.71, 2.32, 0.02], ["Dy", -0.02, 2.7, -2.32], ["Dy", -2.69, -3.02, -0.07], ["Dy", -3.02, -0.07, -2.69], ["Dy", -0.08, -2.69, -3.02], ["Dy", 2.69, 3.02, 0.07]], "+3": [["O", 1.23, -0.78, 1.31], ["O", -0.79, 1.31, 1.23], ["O", -1.23, 0.78, -1.31], ["O", 1.31, 1.23, -0.79], ["O", 0.79, -1.31, -1.23], ["O", -1.31, -1.23, 0.79], ["Dy", 2.3, 0.02, -2.67], ["Dy", -2.3, -0.02, 2.67], ["Dy", -2.67, 2.3, 0.02], ["Dy", 2.67, -2.3, -0.02], ["Dy", 0.02, -2.67, 2.3], ["Dy", -0.02, 2.67, -2.3], ["Dy", 3.01, 0.06, 2.67], ["Dy", -3.01, -0.06, -2.67], ["Dy", 2.67, 3.01, 0.06], ["Dy", -2.67, -3.01, -0.06]], "+2": [["O", -1.26, 0.81, -1.32], ["O", 1.25, -0.81, 1.33], ["O", 1.36, 1.24, -0.84], ["O", -1.36, -1.24, 0.84], ["O", 0.85, -1.33, -1.28], ["O", -0.86, 1.33, 1.28], ["Dy", -0.02, 2.64, -2.27], ["Dy", 0.01, -2.64, 2.27], ["Dy", 2.64, -2.28, -0.03], ["Dy", -2.65, 2.28, 0.04], ["Dy", 2.29, 0.01, -2.66], ["Dy", -2.3, -0.02, 2.66], ["Dy", 2.65, 2.99, 0.05], ["Dy", -2.66, -2.99, -0.04], ["Dy", -0.04, -2.66, -2.99], ["Dy", 0.04, 2.66, 2.99]], "+1": [["O", 0.9, -1.37, -1.29], ["O", -0.9, 1.37, 1.29], ["O", -1.37, -1.29, 0.9], ["O", 1.37, 1.29, -0.9], ["O", -1.29, 0.9, -1.38], ["O", 1.29, -0.9, 1.38], ["Dy", 0.02, -2.63, 2.27], ["Dy", 2.27, 0.02, -2.63], ["Dy", -2.27, -0.02, 2.63], ["Dy", -2.63, 2.27, 0.02], ["Dy", 2.63, -2.27, -0.02], ["Dy", -0.02, 2.63, -2.27], ["Dy", 2.98, 0.03, 2.64], ["Dy", -2.98, -0.03, -2.64], ["Dy", 2.64, 2.98, 0.04], ["Dy", -2.64, -2.98, -0.04]], "0": [["O", 1.31, -0.99, 1.4], ["O", 1.41, 1.31, -0.99], ["O", -1.31, 0.99, -1.4], ["O", -1.41, -1.31, 0.99], ["O", -0.99, 1.41, 1.31], ["O", 1.0, -1.41, -1.31], ["Dy", 2.28, 0.01, -2.63], ["Dy", -2.63, 2.28, 0.02], ["Dy", 0.02, -2.63, 2.28], ["Dy", -2.28, -0.01, 2.63], ["Dy", 2.63, -2.28, -0.01], ["Dy", -0.01, 2.63, -2.28], ["Dy", -2.95, -0.02, -2.62], ["Dy", -2.61, -2.95, -0.02], ["Dy", -0.02, -2.61, -2.95], ["Dy", 2.96, 0.03, 2.62]], "-1": [["O", 1.16, -1.39, -1.29], ["O", -1.27, 1.16, -1.42], ["O", 1.42, -0.9, 1.49], ["O", -0.92, 1.51, 1.4], ["O", -1.45, -1.28, 1.19], ["O", 1.53, 1.42, -0.96], ["Dy", 0.09, -2.5, 2.33], ["Dy", -2.52, 2.35, 0.08], ["Dy", 2.37, 0.1, -2.54], ["Dy", 2.71, -2.18, 0.06], ["Dy", -2.2, 0.09, 2.71], ["Dy", 0.09, 2.71, -2.2], ["Dy", -2.51, -2.84, 0.04], ["Dy", -2.85, 0.06, -2.52], ["Dy", 0.06, -2.51, -2.87], ["Dy", 0.1, 2.71, 3.02]]}}}, "notes": {"on all the methods": ["Charges from +4 to −2 were calculated, in a supercell of 80 atoms whose images lie 10.6 Å apart. There, at one mean-value k-point, away from Γ, VASP relaxed 118 defect structures with PBEsol, and then, with r²SCAN, the best at each charge that the defect held. A relaxation stops, often at its first step in the second functional, once it is predicted to gain under 4 meV more in the first or 8 meV in the second (16 after its first step), and that gain is counted. One that runs out of steps may have up to 50 meV left. The size correction (after Kumagai and Oba) uses a static permittivity of 12.7. Of the structures in PBEsol, 36 began from random distortions on the reported site, at charges of +4, +3, +2, +1, 0, −1 and −2. Where PBEsol left other forms near the best there, the lowest few were relaxed in r²SCAN too. That stage found no clearly lower state that is counted. Each of two sites of Dy had its own search through the charges. The numbers here are for the site Dy1, on which the defect costs least in r²SCAN, to within 0.05 eV, at a charge of 0.", "The levels on the other site are only for information, and are from r²SCAN's energies in the first supercell, counted from HSE06's valence-band top. On Dy2 it costs 0.37 eV more in mid-gap, and has (+4/+3) at 1.39 eV; (+3/+2) at 2.01 eV; (+2/+1) at 2.89 eV; (+1/−1) at 4.16 eV; (−1/−2) at 5.07 eV.", "Only the nearest neighbours are listed, so longer bonds may be left out.", "An element's sites are numbered in the order in which the structure lists them.", "Every value leaves out spin–orbit coupling, which in r²SCAN narrows the host's gap by 0.02 eV (0%). It is strong in the 5d shell of Re, so any level or spin that involves that shell is less sure.", "The host was relaxed with its symmetry kept. On a coarser k-mesh that both codes took, VASP's gap with the supercell's PAW files differs from our DFT code's in HSE06 by +0.041 eV (+0.7%), and in DD-RSH-CAM by +0.044 eV (+0.7%). The conduction-band bottom is set by our DFT code's gap, so depths below it from VASP's cells would change by as much against VASP's own.", "DD-RSH-CAM's share of exact exchange comes from the electronic permittivity in r²SCAN, and wasn't made self-consistent. Fitted to the screening in the random-phase approximation on r²SCAN's bands, its inverse range is 1.41 Å⁻¹.", "The search can still miss a lower structure. In 91 settled defects of a random sample, twelve further random starting structures at each charge that they held lowered the least energy at some Fermi level by over 0.1 eV in 11, in r²SCAN's first supercell. The median of those falls was 0.4 eV (17% of the gap), and the largest 1.9 eV. Counting unstable charges too, 27 of 424 states fell by over 0.1 eV. This record's values include no such further random structures.", "Our DFT code ran the hybrids, and any G₀W₀, on VASP's lattice, where its own r²SCAN has this crystal under a pressure of 3.3 GPa. ", "To scale any error here, 0.1 eV is 1.8% of this crystal's gap in HSE06. The tests and other runs of ours that the methods' notes cite mostly used earlier builds of the programs."], "on r²SCAN": ["Aligned by the mean electrostatic potential, HSE06's valence-band top lies 0.75 eV below r²SCAN's, and its conduction-band bottom 0.18 eV above r²SCAN's, whose gap is 4.52 eV with the supercell's settings. The 4f electrons of Dy are held in the core, so any band edge, level or trapping that they would bring is left out. Unless it is said below, a deep level stays put while those edges move, so its depth changes by that edge's shift.", "With r²SCAN, VASP also relaxed the states that are stable or nearly so in a larger supercell, of 160 atoms whose images lie 15.0 Å apart, and corrected them likewise. That changed their energies by +0.11 eV at +4, 0.00 eV at +3, −0.02 eV at +2, −0.01 eV at +1, 0.00 eV at 0, +0.03 eV at −1 and +0.05 eV at −2. The results include those changes, while the structures and the relaxation that follows a capture are the first cell's. Any other charge takes the change of the nearest one that was repeated. Counting from the valence-band top, the first cell alone gave (+4/+3) at 1.30 eV; (+3/+2) at 1.87 eV; (+2/+1) at 2.33 eV; (+1/0) at 4.39 eV; (0/−1) at 5.26 eV; (−1/−2) at 5.45 eV. A still larger cell might move (+4/+3) by up to as much again, either way.", "At a charge of +4, it has 6 O at 1.91 Å, where Dy had 6 O at 2.28 Å. At a charge of +3, with one unpaired electron and 79% of the atoms' spin on one Re, it has 6 O at 1.96 Å, where Dy had 6 O at 2.28 Å. At a charge of +2, with two unpaired electrons and 82% of the atoms' spin on one Re, it has 6 O at 2.00 to 2.03 Å, where Dy had 6 O at 2.28 Å. At a charge of +1, with three unpaired electrons and 85% of the atoms' spin on one Re, it has 6 O at 2.09 Å, where Dy had 6 O at 2.28 Å. At a charge of 0, with two unpaired electrons and 89% of the atoms' spin on one Re, it has 6 O at 2.16 Å, where Dy had 6 O at 2.28 Å.", "At a charge of +2 the defect can capture an electron from the conduction-band bottom, which frees 3.11 eV. The atoms then move, by 1.5 amu^½ Å in mass-weighted distance, and give 0.92 eV to phonons, so the emission peaks at 2.19 eV. Of that relaxation, 0.31 eV is the correction for the cell's size, mostly for the ions' polarisation beyond it. The motion and its forces are only those within the cell. By the forces that set off that motion, the phonons' mean energy is 75 meV, and so the Huang–Rhys factor is 12. That makes the band 0.62 eV wide at half its height in the cold, and 0.65 eV at 300 K. The two states' parabolas cross 1.3 eV up, which is the classical barrier to capture without light. Any error in HSE06's gap passes into these energies. Stiff modes rule the phonons' mean energy, so the Huang–Rhys factor is a lower bound. This isn't the light of a transition within Re's own d or f shells, which wasn't calculated. In our tests of an earlier version of this method in GaN, emission peaks were 0.15 to 0.9 eV too low, or 4 to 26% of its gap.", "Where Re has a partly filled d or f shell, its levels are less sure, since r²SCAN misplaces such a shell.", "O₂ is taken as no richer than at 1000 K and 1 bar, and all else is at 0 K. With the Fermi level less than 2.00 eV above the valence-band top its energy is below zero, so it would form until it had pushed the Fermi level back.", "At a charge of −2, where it isn't stable, the last carriers may be the band's own, which only so small a cell holds near the defect. The size correction reaches 2.2 eV in the first supercell, so the energy at a charge of +4 is less sure. The level (0/−1) lies inside r²SCAN's own conduction band, and would leave the gap if it moved with that edge to HSE06's. Its structure at a charge of −1 isn't described here, and may differ by bonds that are broken or made. HSE06 often makes so wide a gap too narrow, by a few tenths of an eV or, in the widest, by over 2 eV, so levels may lie further from one edge or both than is given, and one just inside the true gap may be missed. The edges' error also passes into the formation energies of charged states, and of those with a shallow or localised carrier.", "The chemical potentials rest on energies at 0 K in r²SCAN, by our DFT code, of the elements, the host and any competing phases, each relaxed within its symmetry and searched for lower magnetic states in small cells. Those phases were picked from lists of known and predicted crystals by earlier calculations and learned potentials' estimates, so one may have been missed. Unmeasured cells that seem to be only the host with a little of the guest weren't counted.", "The potentials depend on a compound of which our lists have no measured structure. If it isn't really so stable, the defect would usually cost less.", "In our DFT code's runs too the 4f electrons of Dy were held in the core, which can put a potential that is counted from the metal some tenths of an eV off."], "on HSE06": ["Our DFT code then relaxed the perfect cell and seven of the defect's structures in HSE06, on the same lattice. The perfect cell's atoms hardly moved. The valence-band top and the gap of 5.46 eV are HSE06's by our DFT code for the crystal's own cell, whose atoms were relaxed likewise, but on a k-mesh and with its symmetry kept. That widened the gap by 0.01 eV. The 4f electrons of Dy are held in the core, so any band edge, level or trapping that they would bring is left out.", "At each structure's end our DFT code searched for a lower electronic state, with the net spin free. The atoms were held in that search, so it can miss a state that is lower only once they have moved. For the states that count it found none more than 0.03 eV lower.", "With r²SCAN, VASP also relaxed the states that are stable or nearly so in a larger supercell, of 160 atoms whose images lie 15.0 Å apart, and corrected them likewise. That changed their energies by +0.11 eV at +4, 0.00 eV at +3, −0.02 eV at +2, −0.01 eV at +1, 0.00 eV at 0, +0.03 eV at −1 and +0.05 eV at −2. HSE06 wasn't run in that cell, and its energies at those charges are given the same changes. A still larger cell might move a level by up to as much again, either way. Any other charge takes the change of the nearest one that was repeated.", "As the Fermi level rises through the gap, the defect's charge goes from +4 to +3, then +2, then +1, then 0. (+4/+3) lies 1.00 eV above the valence-band top and 4.46 eV below the conduction-band bottom. (+3/+2) lies 1.76 eV above the valence-band top and 3.70 eV below the conduction-band bottom. (+2/+1) lies 2.35 eV above the valence-band top and 3.11 eV below the conduction-band bottom. (+1/0) lies 4.57 eV above the valence-band top and 0.89 eV below the conduction-band bottom. No negative state was found to be stable in the gap (though the crossing (0/−1) lies only 0.02 eV inside the conduction band).", "Counting from the valence-band top, the study from r²SCAN's energies, in HSE06's gap of 5.45 eV on r²SCAN's structure, has (+4/+3) at 1.20 eV; (+3/+2) at 1.85 eV; (+2/+1) at 2.34 eV; (+1/0) at 4.40 eV; (0/−1) at 5.29 eV.", "At a charge of +4, it has 6 O at 1.88 Å, where Dy had 6 O at 2.28 Å. At a charge of +3, with one unpaired electron and 72% of the atoms' spin on one Re, it has 6 O at 1.93 Å, where Dy had 6 O at 2.28 Å. At a charge of +2, with two unpaired electrons and 76% of the atoms' spin on one Re, it has 6 O at 1.97 to 2.04 Å, where Dy had 6 O at 2.28 Å. At a charge of +1, with three unpaired electrons and 78% of the atoms' spin on one Re, it has 6 O at 2.06 Å, where Dy had 6 O at 2.28 Å. At a charge of 0, with two unpaired electrons and 83% of the atoms' spin on one Re, it has 6 O at 2.15 Å, where Dy had 6 O at 2.28 Å.", "The defect's own relaxation in HSE06 gained 0.10 eV at +4, 0.11 eV at +3, 0.09 eV at +2, 0.03 eV at +1, 0.01 eV at 0, 0.02 eV at −1 and 0.02 eV at −2.", "At a charge of +2 the defect can capture an electron from the conduction-band bottom, which frees 3.11 eV. The atoms then move, by 1.6 amu^½ Å in mass-weighted distance, and give 0.98 eV to phonons, so the emission peaks at 2.12 eV. Of that relaxation, 0.32 eV is the correction for the cell's size, mostly for the ions' polarisation beyond it. The motion and its forces are only those within the cell. By the forces that set off that motion, the phonons' mean energy is 78 meV, and so the Huang–Rhys factor is 13. That makes the band 0.65 eV wide at half its height in the cold, and 0.68 eV at 300 K. The two states' parabolas cross 1.1 eV up, which is the classical barrier to capture without light. Any error in HSE06's gap passes into these energies. Stiff modes rule the phonons' mean energy, so the Huang–Rhys factor is a lower bound. This isn't the light of a transition within Re's own d or f shells, which wasn't calculated. This hybrid's light, as it's calculated here, wasn't checked against measurement.", "Where Re has a partly filled d or f shell, its levels are less sure, since its starting structures and spins come from semilocal functionals, and a hybrid too can misplace such a shell.", "HSE06 often makes so wide a gap too narrow, by a few tenths of an eV or, in the widest, by over 2 eV, so levels may lie further from one edge or both than is given, and one just inside the true gap may be missed."], "on DD-RSH-CAM": ["Our DFT code then relaxed the perfect cell and seven of the defect's structures in DD-RSH-CAM, on the same lattice. The perfect cell's atoms hardly moved. The valence-band top and the gap of 6.73 eV are DD-RSH-CAM's by our DFT code for the crystal's own cell, whose atoms were relaxed likewise, but on a k-mesh and with its symmetry kept. That narrowed the gap by 0.01 eV. The 4f electrons of Dy are held in the core, so any band edge, level or trapping that they would bring is left out. DD-RSH-CAM's share of exact exchange falls from 100% at short range to 25% at long range, which is the inverse of the crystal's electronic permittivity, and is half way between at 0.3 Å.", "At each structure's end our DFT code searched for a lower electronic state, with the net spin free. The atoms were held in that search, so it can miss a state that is lower only once they have moved. For the states that count it found none more than 0.03 eV lower.", "With r²SCAN, VASP also relaxed the states that are stable or nearly so in a larger supercell, of 160 atoms whose images lie 15.0 Å apart, and corrected them likewise. That changed their energies by +0.11 eV at +4, 0.00 eV at +3, −0.02 eV at +2, −0.01 eV at +1, 0.00 eV at 0, +0.03 eV at −1 and +0.05 eV at −2. DD-RSH-CAM wasn't run in that cell, and its energies at those charges are given the same changes. A still larger cell might move a level by up to as much again, either way. Any other charge takes the change of the nearest one that was repeated.", "As the Fermi level rises through the gap, the defect's charge goes from +4 to +3, then +2, then +1, then 0, then −1. (+4/+3) lies 1.57 eV above the valence-band top and 5.16 eV below the conduction-band bottom. (+3/+2) lies 2.38 eV above the valence-band top and 4.35 eV below the conduction-band bottom. (+2/+1) lies 2.97 eV above the valence-band top and 3.76 eV below the conduction-band bottom. (+1/0) lies 5.60 eV above the valence-band top and 1.13 eV below the conduction-band bottom. (0/−1) lies 6.57 eV above the valence-band top and 0.16 eV below the conduction-band bottom.", "Counting from the valence-band top, the study from r²SCAN's energies, in HSE06's gap of 5.5 eV, has (+4/+3) at 1.20 eV; (+3/+2) at 1.85 eV; (+2/+1) at 2.34 eV; (+1/0) at 4.40 eV; (0/−1) at 5.29 eV. That puts (+4/+3) 4.25 eV, (+3/+2) 3.60 eV, (+2/+1) 3.11 eV, (+1/0) 1.05 eV and (0/−1) 0.16 eV below HSE06's conduction-band bottom.", "At a charge of +4, it has 6 O at 1.86 Å, where Dy had 6 O at 2.28 Å. At a charge of +3, with one unpaired electron and 75% of the atoms' spin on one Re, it has 6 O at 1.92 Å, where Dy had 6 O at 2.28 Å. At a charge of +2, with two unpaired electrons and 78% of the atoms' spin on one Re, it has 6 O at 1.96 to 2.04 Å, where Dy had 6 O at 2.28 Å. At a charge of +1, with three unpaired electrons and 80% of the atoms' spin on one Re, it has 6 O at 2.06 Å, where Dy had 6 O at 2.28 Å. At a charge of 0, with two unpaired electrons and 85% of the atoms' spin on one Re, it has 6 O at 2.14 Å, where Dy had 6 O at 2.28 Å.", "The defect's own relaxation in DD-RSH-CAM gained 0.26 eV at +4, 0.24 eV at +3, 0.15 eV at +2, 0.06 eV at +1, 0.02 eV at 0, 0.03 eV at −1 and 0.02 eV at −2.", "At a charge of +2 the defect can capture an electron from the conduction-band bottom, which frees 3.76 eV. The atoms then move, by 1.4 amu^½ Å in mass-weighted distance, and give 1.10 eV to phonons, so the emission peaks at 2.66 eV. Of that relaxation, 0.34 eV is the correction for the cell's size, mostly for the ions' polarisation beyond it. The motion and its forces are only those within the cell. By the forces that set off that motion, the phonons' mean energy is 82 meV, and so the Huang–Rhys factor is 13. That makes the band 0.70 eV wide at half its height in the cold, and 0.74 eV at 300 K. The two states' parabolas cross 1.6 eV up, which is the classical barrier to capture without light. Any error in DD-RSH-CAM's gap passes into these energies. Stiff modes rule the phonons' mean energy, so the Huang–Rhys factor is a lower bound. This isn't the light of a transition within Re's own d or f shells, which wasn't calculated. This hybrid's light, as it's calculated here, wasn't checked against measurement.", "Where Re has a partly filled d or f shell, its levels are less sure, since its starting structures and spins come from semilocal functionals, and a hybrid too can misplace such a shell.", "In our tests on oxides of Zn, Cd or main-group metals, DD-RSH-CAM's gap was usually wider than the measured one, in nine of them by 0.7 eV on average. So this gap may be too wide, and levels may lie nearer one edge or both than is given."]}, "run_times": ["HSE06 single point, with a search for lower states, in our DFT code, 2 runs (80 atoms): 390 to 602 s each on 8 vCPUs (AMD EPYC).", "HSE06 relaxation, with a search for lower states, in our DFT code, 8 runs (80 atoms): 262 to 3,918 s each on 8 vCPUs (AMD EPYC, Intel Xeon).", "HSE06 band edges of the host in our DFT code (40 atoms): 62 s on 16 vCPUs (AMD EPYC).", "HSE06 relaxation of the host's own cell in our DFT code (40 atoms): 125 s on 8 vCPUs (AMD EPYC).", "HSE06 band edges of the host in our DFT code (40 atoms): 200 s on 8 vCPUs (Intel Xeon).", "DD-RSH-CAM single point, with a search for lower states, in our DFT code, 2 runs (80 atoms): 574 to 761 s each on 8 vCPUs (AMD EPYC).", "DD-RSH-CAM relaxation, with a search for lower states, in our DFT code, 8 runs (80 atoms): 232 to 7,328 s each on 8 vCPUs (AMD EPYC, Intel Xeon).", "DD-RSH-CAM band edges of the host in our DFT code (40 atoms): 78 s on 16 vCPUs (AMD EPYC).", "DD-RSH-CAM relaxation of the host's own cell in our DFT code (40 atoms): 244 s on 8 vCPUs (AMD EPYC).", "DD-RSH-CAM band edges of the host in our DFT code (40 atoms): 572 s on 8 vCPUs (Intel Xeon).", "HSE06 single point of a reference in our DFT code, 2 runs (2 atoms): 31 to 48 s each on 8 vCPUs (AMD EPYC).", "r²SCAN single point, with a search for lower states, in our DFT code, 7 runs (80 atoms): 55 to 454 s each on 8 vCPUs (AMD EPYC, Intel Xeon).", "r²SCAN single point of a reference in our DFT code, 2 runs (2 atoms): 4 to 6 s each on 8 vCPUs (AMD EPYC).", "G₀W₀ of the host in our DFT code (40 atoms): 27 s on 16 vCPUs (Intel Xeon).", "G₀W₀ of a doped supercell in our DFT code (80 atoms): 83 s on 16 vCPUs (AMD EPYC)."]}